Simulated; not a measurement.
{"formula": "TiMo2Cr2", "space_group": "Cmcm", "property": "plasma frequency and Fermi velocity", "method": {"name": "r²SCAN", "program": "The DFT code and BoltzTraP2 26.3.1", "known_error": "In our tests on 28 metals, its plasma frequencies missed the measured ones by 13% in the median and were mostly too high, most of all in the magnets Fe and FeSn, at 1.7 and 2.6 times the measured."}, "notes": ["BoltzTraP2 interpolated the bands from 654 irreducible k-points. The sums over the Fermi surface are at 300 K, without spin–orbit coupling. The plasma frequency is Drude's, unscreened. All electrons are taken to have one mean free path λ, which isn't calculated. Correlations that make electrons heavier are left out.", "These are the figures of the magnetic order that is given, and can change much with that order.", "The remaining notes are on the crystal's structure and ground state.", "r²SCAN puts the magnetic metals Cr, Fe and Co too low in energy beside many of their compounds, so one that has been made can seem unstable, most of all where that element is among its competing phases.", "r²SCAN can give a metal moments that are too large, or that the real one lacks, and can choose the wrong order."], "values": {"plasma_frequency_eV": 5.19, "rms_fermi_velocity_1e5_m_per_s": 4.57, "resistivity_times_mean_free_path_1e-16_ohm_m2": 9.23, "lowest_plasma_frequency_eV": 3.91, "highest_plasma_frequency_eV": 5.93, "resistivity_times_mean_free_path_along_best_axis_1e-16_ohm_m2": 6.98, "resistivity_times_mean_free_path_along_worst_axis_1e-16_ohm_m2": 16.0, "spin_polarisation_of_current_percent": -11}, "structure": {"cell": {"a": 3.039, "b": 21.461, "c": 4.341}, "sites": [["Ti", "4c", 0, 0.1464, 0.25], ["Mo", "4c", 0, 0.7535, 0.25], ["Mo", "4c", 0, 0.95, 0.25], ["Cr", "4c", 0, 0.3522, 0.25], ["Cr", "4c", 0, 0.5469, 0.25]], "relaxed_in": "r²SCAN", "starting_structure": "a calculated one from the Alexandria database"}, "ground_state": {"method": "r²SCAN", "program": "dft", "energy_above_hull_meV_per_atom": 171, "magnetic_order": "ferrimagnetic"}, "notes_on_the_results": {"notes": ["The plasma frequency is 5.93 eV along a, 5.52 along c and 3.91 along b, with a root mean square of 5.19.", "The resistivity times λ is 6.98 × 10⁻¹⁶ Ω m² along a, 8.39 along c and 16.0 along b, with a harmonic mean of 9.23.", "The mean plasma frequency is 3.47 eV for the majority spin and 3.86 eV for the minority spin, which add in squares. In these sums the two spins have 0.17 and 0.52 states per eV and atom, with root-mean-square velocities of 6.11 and 3.92 × 10⁵ m/s. With one relaxation time, the current's spin polarisation is 11%, in favour of the minority spin."]}, "run_times": {"this_property": ["r²SCAN single point with band energies, 6 runs (10 atoms, 720 k-points, spin-polarised): from 16 s (bands at 327 k-points) to 40 s (bands at 320 k-points) on 16 vCPUs, summing to 2.7 min.", "BoltzTraP2, band interpolation and Boltzmann transport, 3 runs (10 atoms, 22 bands): from 11 s (112 irreducible k-points) to 13 s (654 irreducible k-points) on 4 vCPUs (AMD EPYC), summing to 36 s.", "Together these used 46 vCPU-minutes."]}}